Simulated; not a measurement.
{"formula": "Ba3Cr2TaO9", "space_group": "Ama2", "property": "altermagnetism and spin splitting", "method": {"name": "r²SCAN+U (U = 1 eV on Cr)", "program": "dft", "known_error": "Its classing of a given order agreed with a second analysis for all 137 antiferromagnets in our tests, and r²SCAN overstated the largest splitting by 40% in the one metal that we set against photoemission (Yang et al., arXiv:2405.12575)."}, "notes": ["These values belong to the calculated collinear order, which may well not be the real one, and another order would have others.", "The remaining notes are on the crystal's structure and ground state.", "The crystal's structure is within 0.1 Å of space group P6_3/mmc.", "r²SCAN+U can choose the wrong magnetic order, or give one to a crystal that really has none.", "With a U, an order of the d orbitals can distort a crystal far more than it really does."], "caution": "Some of these results are doubtful; see the notes after them.", "structure": {"cell": {"a": 14.053, "b": 9.918, "c": 5.709}, "sites": [["Ba", "4b", 0.25, 0.0013, 0], ["Ba", "8c", 0.0973, 0.1668, 0.4973], ["Cr", "8c", 0.1584, 0.3341, 0.9995], ["Ta", "4a", 0, 0, 0.9986], ["O", "4b", 0.25, 0.2592, 0.2201], ["O", "4b", 0.25, 0.2621, 0.7822], ["O", "4b", 0.25, 0.4814, 0.997], ["O", "8c", 0.0808, 0.1648, 0.9961], ["O", "8c", 0.0807, 0.4169, 0.2464], ["O", "8c", 0.0808, 0.4177, 0.7435]], "relaxed_in": "r²SCAN+U (U = 1 eV on Cr)", "starting_structure": "a guess, made by putting other elements into another crystal's structure, and relaxing or resizing it with learned potentials"}, "values": {"is_altermagnet": true, "largest_spin_moment_within_a_sphere_μB": 2.09, "wave_type": "d", "mean_splitting_in_the_top_1_eV_of_filled_states_eV": 0.053, "mean_splitting_in_the_bottom_1_eV_of_empty_states_eV": 0.11, "largest_splitting_in_those_filled_states_eV": 0.201, "is_clearly_below_other_sorts_of_order": false, "best_other_order_less_best_altermagnet_meV_per_magnetic_atom": 1.0}, "ground_state": {"method": "r²SCAN+U", "program": "dft", "energy_above_hull_meV_per_atom": 13, "magnetic_order": "antiferromagnetic"}, "notes_on_the_results": {"notes": ["In the calculated order, spins are parallel out to 2.57 Å, and opposed in all of the Cr–Cr pairs at 5.54 Å and in none at 5.72 Å. The real crystal's pattern can be another.", "It is an altermagnet, of d-wave type. No translation or inversion takes one spin's atoms to the other's, but a twofold rotation does. So the two spins' bands are split, with a sign that changes across two surfaces through Γ. Of the orders that were searched, the best that isn't an altermagnet lies within 1 meV per Cr of it, which is too close to rank. That compares the best order of each sort on the structure and k-points of the search's rougher runs, and so leaves out what each gains by relaxing. An order that alternates from cell to cell is no altermagnet. For each of the 5 distinct ways to double the cell, the one that is most like this order was also run, with no atom moved from this order's own relaxed structure. The lowest of those, which alternates across the (010) planes, lies within 1 meV per Cr of it, which is too close to rank. The energy that is given for the best other order counts the lowest of the doubled cells too.", "The splittings leave out spin–orbit coupling, and are between each band and the same band of the other spin at its k-point. A mean splitting is over a mesh of 251 k-points that is skewed to keep off the planes where symmetry allows no splitting. The largest splitting found in the top 1 eV of the filled states is 0.20 eV, between −0.91 and −0.71 eV from the valence top, at the zone-boundary point k = (0.5, 0.5, 0.5). Bands are paired in order of energy, which understates a splitting where they cross. Here k is in the reciprocal axes of the conventional cell.", "Its class and wave type belong to the distorted crystal, and can be others in space group P6_3/mmc, with which the relaxation began.", "The remaining notes are on the crystal's structure and ground state.", "The crystal's relaxation began in space group P6_3/mmc with 30 atoms in the primitive cell, and didn't keep that symmetry.", "In our tests on oxides of tetravalent or pentavalent Cr, so narrow a gap in r²SCAN with a U was typically a quarter of HSE06's. So it may be several times too narrow, though the only one that we could set against measurement was too wide."]}, "run_times": {"this_property": ["r²SCAN+U single point with band energies (30 atoms, 147 k-points, bands at 125 k-points, spin-polarised): 2.2 min on 16 vCPUs (AMD EPYC).", "r²SCAN+U single point, 6 runs (spin-polarised): from 47 s (30 atoms, 72 k-points) to 2.1 min (60 atoms, 36 k-points) on 16 vCPUs (AMD EPYC), summing to 8.8 min.", "Together these used 3.0 vCPU-hours."]}}